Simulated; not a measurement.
{"formula": "MgAu6Ge2", "space_group": "C2/m", "property": "relaxed structure and formation energy", "method": {"name": "r²SCAN", "program": "dft", "known_error": "On alloys and other crystals with few anions or none in our tests, it missed measured formation enthalpies by 0.05 eV per atom and volumes by 1.5% on average. Its competing phases and elements may have used any of our builds. Put on one zero, their energies agreed within 0.13 meV per atom in nine of ten, but about one magnetic run in fifty ended in another state."}, "notes": ["The values with spin–orbit coupling rest on a further run, with no atom moved. All the others leave it out.", "The hull is built from a list of measured and predicted phases of these elements, in the same method. Most of those were relaxed by a learned potential and then loosely by DFT, which in a few left the potential's cell as it was.", "In our tests the cohesive energies of 22 transition metals missed by 0.4 eV per atom on average, and a compound carries its elements' errors in proportion.", "The states at the Fermi level are averaged over about 0.1 eV.", "A label such as Au1 counts that element's sites, in the structure's order.", "The formation energy is relative to hcp Mg, fcc Au and diamond Ge.", "Our list of phases has no other structure of this formula, so none was compared."], "values": {"formation_energy_eV_per_atom": -0.061, "energy_above_hull_meV_per_atom": 126, "cohesive_energy_eV_per_atom": 3.39, "band_gap_eV": 0.0, "states_at_fermi_level_per_eV_per_atom": 0.27, "unenhanced_sommerfeld_coefficient_mJ_per_K2_per_mol_of_atoms": 0.65, "density_g_per_cm3": 13.36, "volume_Å3_per_atom": 18.66, "magnetic_order": "none", "formation_energy_with_spin_orbit_eV_per_atom": -0.062, "band_gap_with_spin_orbit_eV": 0.0, "states_at_fermi_level_with_spin_orbit_per_eV_per_atom": 0.28, "dimensions_of_bonding": 3, "is_polar": false, "nearest_neighbours_Å": {"Au–Ge": 2.62, "Au–Au": 2.76, "Mg–Au": 2.77}, "neighbours": {"Mg": "8 Au (2 at 2.77, 4 at 2.79 and 2 at 2.94 Å) and 2 Ge at 3.05 Å", "Au1": "2 Ge at 2.63 and 2.68 Å, 1 Mg at 2.77 Å and 7 Au (5 at 2.79 to 2.90 and 2 at 3.36 Å)", "Au2": "3 Ge (1 at 2.62 and 2 at 2.67 Å), 5 Au at 2.90 to 3.14 Å and 1 Mg at 2.94 Å", "Au3": "6 Au at 2.76 to 3.14 Å, 2 Mg at 2.79 Å and 2 Ge at 3.24 Å", "Ge": "7 Au (5 at 2.62 to 2.68 and 2 at 3.24 Å), 1 Mg at 3.05 Å and 2 Ge at 3.19 Å"}, "lowest_mixture_of_other_formulas": [{"formula": "Mg2Au9", "space_group": "C2/m", "share_of_atoms": 0.444, "formation_energy_eV_per_atom": -0.304, "structure_is_by_analogy": true}, {"formula": "MgAu10", "space_group": "C2/m", "share_of_atoms": 0.333, "formation_energy_eV_per_atom": -0.155, "structure_is_by_analogy": true}, {"formula": "Ge", "share_of_atoms": 0.222}], "energy_above_that_mixture_meV_per_atom": 126}, "structure": {"cell": {"a": 11.066, "b": 4.842, "c": 7.87, "beta": 127.18}, "sites": [["Mg", "2a", 0, 0, 0], ["Au", "4i", 0.1498, 0, 0.8182], ["Au", "4i", 0.325, 0, 0.3608], ["Au", "4i", 0.5373, 0, 0.8612], ["Ge", "4i", 0.1461, 0, 0.4748]], "relaxed_in": "r²SCAN", "before_relaxation": {"source": "a calculated one from the Alexandria database", "space_group": "C2/m", "cell": {"a": 11.165, "b": 4.888, "c": 7.872, "beta": 128.63}, "sites": [["Mg", "2a", 0, 0, 0], ["Au", "4i", 0.1733, 0, 0.8587], ["Au", "4i", 0.3198, 0, 0.3408], ["Au", "4i", 0.4973, 0, 0.8178], ["Ge", "4i", 0.1473, 0, 0.4843]]}}, "notes_on_the_results": {"notes": ["DFT reaches this structure both by itself and after a learned potential has taken the relaxation's first steps. No distortion of lower symmetry was looked for, except any that an order of spins or orbitals brings, so the crystal may be unstable against one.", "No lower state came from starting with parallel spins."]}, "run_times": {"relaxation_and_ground_state": ["The learned potential PET-MAD, first guess at the structure, which DFT may not use (9 atoms): 12 s on 4 vCPUs (AMD EPYC).", "r²SCAN single point, 3 runs (9 atoms): from 15 s (200 k-points, light settings) to 18 s (60 k-points, spin-polarised) on 4 vCPUs (Intel Xeon), summing to 50 s.", "r²SCAN single point, 3 runs (9 atoms): from 8 s (200 k-points, spin-polarised, light settings) to 17 s (560 k-points) on 16 vCPUs (Intel Xeon), summing to 33 s.", "r²SCAN relaxation, 6 runs (9 atoms): from 6 s (96 k-points, 5 steps) to 67 s (560 k-points, 11 steps) on 16 vCPUs, summing to 2.6 min.", "r²SCAN single point with band energies (9 atoms, 288 k-points, bands at 368 k-points): 21 s on 16 vCPUs (AMD EPYC).", "r²SCAN single point with density of states (9 atoms, 135 k-points, 1,080-point k-mesh for the density of states): 10 s on 16 vCPUs (AMD EPYC).", "r²SCAN+SOC single point with density of states (9 atoms, 135 k-points, 1,080-point k-mesh for the density of states): 28 s on 16 vCPUs (AMD EPYC).", "Together these used 71 vCPU-minutes."]}}